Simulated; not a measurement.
{"formula": "Sc2TiInC", "space_group": "P4/mmm", "property": "plasma frequency and Fermi velocity", "method": {"name": "r²SCAN", "program": "The DFT code and BoltzTraP2 26.3.1", "known_error": "In our tests on 28 metals, its plasma frequencies missed the measured ones by 13% in the median and were mostly too high, most of all in the magnets Fe and FeSn, at 1.7 and 2.6 times the measured."}, "notes": ["BoltzTraP2 interpolated the bands from 205 irreducible k-points. The sums over the Fermi surface are at 300 K, without spin–orbit coupling, averaged over magnetic domains. The plasma frequency is Drude's, unscreened. All electrons are taken to have one mean free path λ, which isn't calculated. Correlations that make electrons heavier are left out.", "These are the figures of the magnetic order that is given, and can change much with that order."], "caution": "The crystal's structure or ground state is in some doubt; see the notes after the results.", "structure": {"cell": {"a": 4.513, "c": 4.283}, "sites": [["Sc", "2e", 0, 0.5, 0.5], ["Ti", "1a", 0, 0, 0], ["In", "1c", 0.5, 0.5, 0], ["C", "1b", 0, 0, 0.5]], "relaxed_in": "r²SCAN", "starting_structure": "a calculated one from the Alexandria database"}, "values": {"plasma_frequency_eV": 2.38, "rms_fermi_velocity_1e5_m_per_s": 3.01, "resistivity_times_mean_free_path_1e-16_ohm_m2": 26.5, "lowest_plasma_frequency_eV": 2.31, "highest_plasma_frequency_eV": 2.52, "resistivity_times_mean_free_path_along_best_axis_1e-16_ohm_m2": 25.2, "resistivity_times_mean_free_path_along_worst_axis_1e-16_ohm_m2": 27.3}, "ground_state": {"method": "r²SCAN", "program": "dft", "energy_above_hull_meV_per_atom": 32, "magnetic_order": "antiferromagnetic", "kind_of_order_is_decided_in_this_method": false}, "notes_on_the_results": {"notes": ["The plasma frequency is 2.31 eV in the ab plane and 2.52 along c, with a root mean square of 2.38. On their own k-mesh, these sums have 0.42 states per eV and atom at the Fermi level.", "The resistivity times λ is 27.3 × 10⁻¹⁶ Ω m² in the ab plane and 25.2 along c, with a harmonic mean of 26.5.", "The remaining notes are on the crystal's structure and ground state.", "The magnetic order is undecided, since the lowest states are too close to rank with confidence. Only some starts reach its moments, and DFT often gives such a metal moments that the real one lacks, so this one's may not be real."]}, "run_times": {"this_property": ["r²SCAN single point with band energies, 3 runs (10 atoms, 512 k-points, spin-polarised): from 26 s (bands at 84 k-points) to 28 s (bands at 320 k-points) on 16 vCPUs (AMD EPYC), summing to 80 s.", "BoltzTraP2, band interpolation and Boltzmann transport, 2 runs (10 atoms, 8 bands): 4 s (84 irreducible k-points) and 4 s (205 irreducible k-points) on 4 vCPUs (AMD EPYC).", "Together these used 22 vCPU-minutes."]}}